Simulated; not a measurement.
{"formula": "ZnCrTiS4", "space_group": "Imma", "property": "relaxed structure and formation energy", "method": {"name": "r²SCAN", "program": "dft", "known_error": "On compounds other than oxides and halides in our tests, it missed measured formation enthalpies by 0.06 eV per atom and volumes by 1.6% on average. Its competing phases and elements may have used one too. Put on one zero, their energies agreed within 0.13 meV per atom in nine of ten, but about one magnetic run in fifty ended in another state."}, "notes": ["A learned potential took the relaxation's first steps, and DFT finished it. No distortion of lower symmetry was looked for, except any that an order of spins or orbitals brings, so the crystal may be unstable against one.", "The hull is built from a list of measured and predicted phases of these elements, in the same method. Most of those were relaxed by a learned potential and then loosely by DFT, which in a few left the potential's cell as it was.", "In our tests the cohesive energies of 22 transition metals missed by 0.4 eV per atom on average, and a compound carries its elements' errors in proportion.", "A label such as S1 counts that element's sites, in the structure's order.", "Our list of phases has no other structure of this formula, so none was compared.", "Its gap is called direct or indirect in the zone of the magnetic cell, which is twice as large as the crystal's primitive cell and folds its bands.", "r²SCAN can choose the wrong magnetic order, or give one to a crystal that really has none."], "caution": "Some of these results are doubtful; see the notes after them.", "values": {"formation_energy_eV_per_atom": -1.227, "energy_above_hull_meV_per_atom": 35, "cohesive_energy_eV_per_atom": 4.29, "band_gap_eV": 0.06, "gap_is_direct": false, "least_direct_gap_eV": 0.31, "density_g_per_cm3": 3.78, "volume_Å3_per_atom": 18.39, "magnetic_order": "antiferromagnetic", "kind_of_order_is_decided_in_this_method": false, "net_moment_μB_per_formula_unit": 0.0, "dimensions_of_bonding": 3, "is_polar": false, "nearest_neighbours_Å": {"Zn–S": 2.31, "Cr–S": 2.43, "Ti–S": 2.47}, "neighbours": {"Zn": "4 S (2 at 2.31 and 2 at 2.33 Å) [ZnS₄ tetrahedron]", "Cr": "6 S at 2.43 Å [CrS₆ octahedron, angles 84 to 96°]", "Ti": "6 S at 2.47 Å [TiS₆ octahedron, angles 85 to 95°]", "S1": "1 Zn at 2.31 Å, 1 Cr at 2.43 Å and 2 Ti at 2.47 Å", "S2": "1 Zn at 2.33 Å, 2 Cr at 2.43 Å and 1 Ti at 2.47 Å"}, "shortest_distances_of_other_pairs_Å": {"Ti–Ti": 3.54, "Cr–Ti": 3.57, "Cr–Cr": 3.61}, "lowest_mixture_of_other_formulas": [{"formula": "ZnCr2S4", "space_group": "Fd-3m", "share_of_atoms": 0.5, "formation_energy_eV_per_atom": -1.072, "structure_is_from": "the Materials Project"}, {"formula": "Ti2S3", "space_group": "Cc", "share_of_atoms": 0.357, "formation_energy_eV_per_atom": -1.641, "structure_is_by_analogy": true}, {"formula": "ZnS", "space_group": "F-43m", "share_of_atoms": 0.143, "formation_energy_eV_per_atom": -0.982, "structure_is_from": "the Materials Project"}], "energy_above_that_mixture_meV_per_atom": 35}, "structure": {"cell": {"a": 7.081, "b": 7.216, "c": 10.08}, "sites": [["Zn", "4e", 0, 0.25, 0.6279], ["Cr", "4a", 0, 0, 0], ["Ti", "4c", 0.25, 0.25, 0.25], ["S", "8h", 0, 0.012, 0.2405], ["S", "8i", 0.2301, 0.25, 0.0049]], "relaxed_in": "r²SCAN", "before_relaxation": {"source": "a calculated one from the Alexandria database", "space_group": "Imma", "cell": {"a": 7.021, "b": 7.249, "c": 10.073}, "sites": [["Zn", "4e", 0, 0.25, 0.6286], ["Cr", "4a", 0, 0, 0], ["Ti", "4c", 0.25, 0.25, 0.25], ["S", "8h", 0, 0.0123, 0.2396], ["S", "8i", 0.2286, 0.25, 0.005]]}}, "notes_on_the_results": {"notes": ["Through its 4 S, Zn shares corners with 6 Cr and 6 Ti. Through its 6 S, Cr shares edges with 2 Cr and 4 Ti, and corners with 6 Zn. Through its 6 S, Ti shares edges with 4 Cr and 2 Ti, and corners with 6 Zn.", "The formation energy is relative to hcp Zn, antiferromagnetic bcc Cr, ω-Ti (lower in r²SCAN than its usual form) and orthorhombic S₈.", "The magnetic order is undecided, since the lowest states are too close to rank with confidence.", "In its magnetic order, a distortion strains the crystal by up to 0.3% and shifts atoms by up to 0.04 Å, which is averaged out in the structure that is given.", "Calculated moments can open a gap as narrow as this crystal's in one that is really a metal, as r²SCAN's do in TaSe₂, though a real gap may also be wider."]}, "run_times": {"relaxation_and_ground_state": ["The learned potential PET-OMat, first guess at the structure, which DFT may not use (14 atoms): 7 s on 4 vCPUs (Intel Xeon).", "r²SCAN single point, 2 runs (14 atoms): 13 s (192 k-points, light settings) and 16 s (48 k-points, spin-polarised) on 4 vCPUs (AMD EPYC).", "r²SCAN single point, 24 runs (spin-polarised): from 9 s (14 atoms, 192 k-points, light settings) to 2.7 min (56 atoms, 64 k-points, light settings) on 16 vCPUs (AMD EPYC), summing to 15 min.", "r²SCAN relaxation, 4 runs (spin-polarised, 5 steps): from 16 s (14 atoms, 144 k-points) to 82 s (28 atoms, 75 k-points) on 16 vCPUs (AMD EPYC), summing to 3.1 min.", "r²SCAN single point with band energies, 2 runs (28 atoms, 192 k-points, spin-polarised): 78 s (bands at 14 k-points) and 3.5 min (bands at 150 k-points) on 16 vCPUs (AMD EPYC).", "Together these used 6.3 vCPU-hours."]}}